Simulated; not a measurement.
{"formula": "C4H5N3O5", "space_group": "P-1", "property": "refractive index and optical absorption", "method": {"name": "r²SCAN+rVV10 by independent particles, moved to HSE06's gap, without excitons, local fields, phonons or spin–orbit coupling", "program": "dft", "known_error": "In our tests on three crystals of molecules or rare-gas atoms the refractive index was 6 to 9% too high, partly because their relaxed cells are denser than the measured ones."}, "notes": ["Local fields, which are strong in a molecule or a molecular ion, would lower the index most along its bonds, and can halve the birefringence, though they hardly changed a carbonate's.", "The onsets rest on HSE06's gap, which is too narrow in such crystals, and leave out excitons, which lower a real edge and so take back much of that error, or reverse it. In our two tests, that gap lay 0.3 and 0.4 eV above the measured edge of absorption.", "Coordinates of k are in the reciprocal axes of the conventional cell.", "The remaining notes are on the crystal's structure and ground state.", "In a crystal of molecules, the gap in r²SCAN+rVV10 was typically 35 to 45% narrower than by G₀W₀ in our tests."], "values": {"refractive_index_at_long_wavelengths": 1.79, "electronic_permittivity": 3.19, "refractive_index_at_589_nm": 1.85, "refractive_index_at_589_nm_by_polarisation": {"at 39° from c": 1.45, "at 23° from a": 1.93, "at 53° from b": 2.12}, "birefringence_at_long_wavelengths": 0.562, "birefringence_at_589_nm": 0.67, "abbe_number": 15, "onset_of_direct_absorption_at_1_per_μm_eV": 3.67, "onset_above_band_gap_eV": 0.06, "onset_of_direct_absorption_at_10_per_μm_eV": 3.72, "direct_absorption_at_589_nm_per_μm": 0, "efficiency_of_an_ideal_solar_cell_0.5_μm_thick_by_direct_absorption_percent": 0.6}, "structure": {"cell": {"a": 6.172, "b": 6.803, "c": 8.018, "alpha": 100, "beta": 89.7, "gamma": 109.78}, "sites": [["C", "2i", 0.0677, 0.1611, 0.3557], ["C", "2i", 0.1566, 0.0649, 0.8384], ["C", "2i", 0.2534, 0.9081, 0.7951], ["C", "2i", 0.2541, 0.2687, 0.4893], ["H", "2i", 0.1288, 0.627, 0.6146], ["H", "2i", 0.1961, 0.7909, 0.2722], ["H", "2i", 0.2482, 0.5895, 0.1827], ["H", "2i", 0.406, 0.8879, 0.8423], ["H", "2i", 0.5251, 0.2355, 0.5888], ["O", "2i", 0.1284, 0.3684, 0.9914], ["O", "2i", 0.2645, 0.4329, 0.5849], ["O", "2i", 0.2669, 0.6864, 0.2906], ["O", "2i", 0.3952, 0.1637, 0.4941], ["O", "2i", 0.429, 0.2846, 0.0402], ["N", "2i", 0.0416, 0.9784, 0.2545], ["N", "2i", 0.1075, 0.7665, 0.6722], ["N", "2i", 0.244, 0.2511, 0.9639]], "relaxed_in": "r²SCAN+rVV10", "starting_structure": "a measured one from the Crystallography Open Database"}, "ground_state": {"method": "r²SCAN+rVV10", "program": "dft", "energy_above_hull_meV_per_atom": 313, "magnetic_order": "none"}, "notes_on_the_results": {"notes": ["Every transition is moved up by 0.84 eV, which makes the least direct gap 3.67 eV, as in HSE06. The band gap in HSE06 is 3.61 eV, and without phonons nothing is absorbed between the two.", "The transition across r²SCAN+rVV10's least direct gap, at the zone-boundary point k = (0.5, −0.5, 0), is weak: its Kane energy 2|p|²/m is 0.80 eV, as a mean over polarisations. The first transition at that point whose mean Kane energy is 1 eV or more lies 1.50 eV higher. But absorption is strong just above that gap, so the transition across the least direct gap doesn't describe the edge.", "Some polarisation reaches 1 per μm at 3.67 eV, and each has done so by 4.37 eV. But they don't all reach it at once until 4.81 eV.", "Up to 11 eV, the mean ε₂, smoothed by 0.1 eV, has 6 peaks, of which the lowest in energy and the most prominent are 3.2 at 4.2 eV, 5.6 at 5.4 eV, 0.90 at 8.0 eV and 1.9 at 10.0 eV.", "The remaining notes are on the crystal's structure and ground state.", "Its volume ends 7% smaller than in the measured structure from which it began. The calculation leaves out thermal and zero-point expansion.", "Another structure of this formula, a measured one (COD 2207159) in space group Cmc2_1, made of separate C₄H₃O₄N₃ and H₂O groups whose atoms are bonded differently, lies 106 meV per atom below the crystal."]}, "run_times": {"this_property": ["HSE06 single point with band energies (34 atoms, 36 k-points, bands at 6 k-points): 51 s on 16 vCPUs (Intel Xeon).", "r²SCAN+rVV10 single point with independent-particle optics (34 atoms, 60 k-points, 145 bands, k·p interpolation between the k-points): 55 s on 16 vCPUs (Intel Xeon).", "r²SCAN+rVV10 single point with independent-particle optics (34 atoms, 60 k-points, 1 k-point for the optics, 47 empty bands): 36 s on 16 vCPUs (Intel Xeon).", "Together these used 38 vCPU-minutes."]}}